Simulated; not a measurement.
{"formula": "NdTb3S6", "space_group": "P2_1/m", "property": "electric field gradients and quadrupole couplings", "method": {"name": "r²SCAN", "program": "our DFT code", "known_error": "In our tests on 74 crystals, 83 quadrupole couplings of various elements lay typically 10% from the measured ones, and within 25% four times in five, though small ones can be far off."}, "notes": ["The gradients are for atoms at rest. Vzz is the tensor's principal value of largest size. A coupling is the size of eQVzz/h, for the isotope's tabulated quadrupole moment Q (Stone, IAEA, INDC(NDS)-0833, 2021). A site's number counts its element's sites in the structure's order.", "Any hyperfine field from the 4f moments of Nd and Tb is left out.", "The remaining notes are on the crystal's structure and ground state.", "Nd and Tb are calculated as trivalent, with their 4f electrons held in the core, so those moments and levels are left out. Their PAW files are pslibrary's, regenerated with an added f projector that was set by agreement with VASP.", "The gap in r²SCAN is typically 20 to 30% too narrow, by our tests."], "caution": "Some of these results are doubtful; see the notes after them.", "values": {"sites": {"Nd": {"Vzz_1e21_V_per_m2": null}, "Tb1": {"Vzz_1e21_V_per_m2": null}, "Tb2": {"Vzz_1e21_V_per_m2": null}, "Tb3": {"Vzz_1e21_V_per_m2": null}, "S1": {"Vzz_1e21_V_per_m2": -2.98, "asymmetry": 0.07, "Vzz_axis": "towards a neighbouring Nd", "isotope": "33S", "quadrupole_coupling_size_MHz": 5.0, "highest_NQR_line_MHz": 2.5}, "S2": {"Vzz_1e21_V_per_m2": 0.77, "asymmetry": 0.48, "Vzz_axis": "at 56° to its shortest bond (to Tb)", "isotope": "33S", "quadrupole_coupling_size_MHz": 1.29, "highest_NQR_line_MHz": 0.669}, "S3": {"Vzz_1e21_V_per_m2": 1.15, "asymmetry": 0.05, "Vzz_axis": "at 81° to its shortest bond (to Tb)", "isotope": "33S", "quadrupole_coupling_size_MHz": 1.93, "highest_NQR_line_MHz": 0.968}, "S4": {"Vzz_1e21_V_per_m2": -2.39, "asymmetry": 0.36, "Vzz_axis": "along c (towards a neighbouring Tb)", "isotope": "33S", "quadrupole_coupling_size_MHz": 4.01, "highest_NQR_line_MHz": 2.05}, "S5": {"Vzz_1e21_V_per_m2": -1.72, "asymmetry": 0.9, "Vzz_axis": "along b", "isotope": "33S", "quadrupole_coupling_size_MHz": 2.88, "highest_NQR_line_MHz": 1.63}, "S6": {"Vzz_1e21_V_per_m2": -3.61, "asymmetry": 0.08, "Vzz_axis": "towards a neighbouring Tb", "isotope": "33S", "quadrupole_coupling_size_MHz": 6.06, "highest_NQR_line_MHz": 3.03}}}, "structure": {"cell": {"a": 11.104, "b": 4, "c": 11.389, "beta": 108.65}, "sites": [["Nd", "2e", 0.048, 0.25, 0.1934], ["Tb", "2e", 0.1615, 0.25, 0.5859], ["Tb", "2e", 0.4388, 0.25, 0.332], ["Tb", "2e", 0.6808, 0.25, 0.0028], ["S", "2e", 0.1162, 0.25, 0.9628], ["S", "2e", 0.3961, 0.25, 0.56], ["S", "2e", 0.4777, 0.25, 0.1116], ["S", "2e", 0.7379, 0.25, 0.7735], ["S", "2e", 0.8052, 0.25, 0.2513], ["S", "2e", 0.9179, 0.25, 0.5953]], "relaxed_in": "r²SCAN", "starting_structure": "a calculated one from the Alexandria database"}, "ground_state": {"method": "r²SCAN", "program": "our DFT code", "energy_above_hull_meV_per_atom": 0, "magnetic_order_without_4f_moments": "none"}, "notes_on_the_results": {"notes": ["In 10²¹ V/m², Vzz comes out as −3.02 (asymmetry 0.73) at Nd, +5.5 (asymmetry 0.50) at Tb1, +6.14 (asymmetry 0.88) at Tb2 and −7.72 (asymmetry 0.02) at Tb3. That isn't given as a value, since the 4f electrons are frozen as a round shell, which leaves out their own gradient.", "By Löwdin's projections, S1's p orbital along the axis of Vzz holds 1.64 electrons, and the two across it 1.58 each on average; S4's p orbital along the axis of Vzz holds 1.64 electrons, and the two across it 1.59 each on average; S6's p orbital along the axis of Vzz holds 1.65 electrons, and the two across it 1.58 each on average. These counts move charge from anions to cations, so they compare only between sites with like neighbours, and to about 0.03 electron. In our tests an imbalance of under 0.2 electron followed the gradient poorly.", "Where the asymmetry is near 1, Vzz's sign and axis say little."]}, "run_times": {"this_property": ["Our DFT code, r²SCAN single point with electric field gradients (20 atoms, 84 k-points): 12 s on 16 vCPUs (Intel Xeon).", "Our DFT code, r²SCAN single point (20 atoms, 84 k-points): 9 s on 16 vCPUs (AMD EPYC).", "Together these used 5.6 vCPU-minutes."]}}